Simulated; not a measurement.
{"formula": "Hf2Pd2Au2InAl", "space_group": "P-4m2", "property": "plasma frequency and Fermi velocity", "method": {"name": "r²SCAN", "program": "The DFT code and BoltzTraP2 26.3.1", "known_error": "In our tests on 28 metals, its plasma frequencies missed the measured ones by 13% in the median and were mostly too high, most of all in the magnets Fe and FeSn, at 1.7 and 2.6 times the measured."}, "notes": ["BoltzTraP2 interpolated the bands from 144 irreducible k-points. The sums over the Fermi surface are at 300 K, without spin–orbit coupling. The plasma frequency is Drude's, unscreened. All electrons are taken to have one mean free path λ, which isn't calculated. Correlations that make electrons heavier are left out."], "structure": {"cell": {"a": 4.589, "c": 6.703}, "sites": [["Hf", "1a", 0, 0, 0], ["Hf", "1c", 0.5, 0.5, 0.5], ["Pd", "2g", 0, 0.5, 0.2696], ["Au", "2g", 0, 0.5, 0.7375], ["In", "1b", 0.5, 0.5, 0], ["Al", "1d", 0, 0, 0.5]], "relaxed_in": "r²SCAN", "starting_structure": "a calculated one from the Open Quantum Materials Database"}, "values": {"plasma_frequency_eV": 4.92, "rms_fermi_velocity_1e5_m_per_s": 6.34, "resistivity_times_mean_free_path_1e-16_ohm_m2": 13.8, "lowest_plasma_frequency_eV": 4.66, "highest_plasma_frequency_eV": 5.05, "resistivity_times_mean_free_path_along_best_axis_1e-16_ohm_m2": 13.4, "resistivity_times_mean_free_path_along_worst_axis_1e-16_ohm_m2": 14.8}, "ground_state": {"method": "r²SCAN", "program": "dft", "energy_above_hull_meV_per_atom": 89, "magnetic_order": "none"}, "notes_on_the_results": {"notes": ["The plasma frequency is 5.05 eV in the ab plane and 4.66 along c, with a root mean square of 4.92. On their own k-mesh, these sums have 0.41 states per eV and atom at the Fermi level.", "The resistivity times λ is 13.4 × 10⁻¹⁶ Ω m² in the ab plane and 14.8 along c, with a harmonic mean of 13.8."]}, "run_times": {"this_property": ["r²SCAN single point with band energies, 2 runs (8 atoms, 288 k-points): 26 s (bands at 60 k-points) and 41 s (bands at 144 k-points) on 4 vCPUs (Intel Xeon).", "r²SCAN single point with band energies (8 atoms, 288 k-points, bands at 320 k-points): 20 s on 16 vCPUs (AMD EPYC).", "BoltzTraP2, band interpolation and Boltzmann transport, 2 runs (8 atoms, 5 bands): 8 s (144 irreducible k-points) and 9 s (60 irreducible k-points) on 4 vCPUs (AMD EPYC).", "Together these used 11 vCPU-minutes."]}}